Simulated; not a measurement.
{"formula": "Ba2InMoO6", "space_group": "R-3m", "property": "magnetic ground state among collinear orders", "method": {"name": "r²SCAN+U (U = 2.7 eV on Mo)", "program": "dft", "known_error": "On oxides and halides with a U in our tests, it told rightly whether a magnet has a net moment or is an antiferromagnet in 158 of 184, missed measured ordered moments by 0.3 μB on average, and gave an order to 10 of 11 that really have none. Its competing phases and elements may have used any of our builds. Put on one zero, their energies agreed within 0.13 meV per atom in nine of ten, but about one magnetic run in fifty ended in another state."}, "notes": ["The moments are spins alone, and a site's is that within a sphere whose radius is about 0.4 of its atom's shortest bond. That holds only a third to three quarters of a 4d or 5d ion's spin.", "A label such as Mo1 counts that element's sites, in the structure's order.", "The gap in r²SCAN+U may be too narrow, but a U on Mo or W can also open a gap in a crystal that is really a metal.", "A U can give moments to a compound with one d electron that really has none, as it does the metal SrVO₃, and VO₂, whose ions really pair."], "caution": "Some of these results are doubtful; see the notes after them.", "structure": {"cell": {"a": 5.946, "c": 29.203}, "sites": [["Ba", "6c", 0, 0, 0.1303], ["Ba", "6c", 0, 0, 0.2816], ["In", "6c", 0, 0, 0.4054], ["Mo", "3a", 0, 0, 0], ["Mo", "3b", 0, 0, 0.5], ["O", "18h", 0.1551, 0.8449, 0.4597], ["O", "18h", 0.1566, 0.8434, 0.0382]], "relaxed_in": "r²SCAN+U (U = 2.7 eV on Mo)", "starting_structure": "a calculated one from the Alexandria database"}, "values": {"magnetic_order": "ferromagnetic", "kind_of_order_is_decided_in_this_method": true, "net_moment_μB_per_formula_unit": 1.0, "magnetisation_T": 0.078, "site_moments_μB": {"Mo1": 0.55, "Mo2": 0.57}, "list_of_orders": [{"order": "parallel spins", "energy_meV_per_magnetic_atom": 0}, {"order": "spins opposed in half of the Mo1–Mo1 pairs at 5.95 Å and 1/4 of the Mo1–Mo2 pairs at 5.96 Å", "energy_meV_per_magnetic_atom": 0.8}, {"order": "spins opposed in 1/3 of the Mo1–Mo1 pairs at 5.95 Å and 1/3 of the Mo1–Mo2 pairs at 5.96 Å", "energy_meV_per_magnetic_atom": 1.3}]}, "ground_state": {"method": "r²SCAN+U", "program": "dft", "energy_above_hull_meV_per_atom": 73}, "notes_on_the_results": {"notes": ["By their coarse meshes of k-points, the list's energies can be several meV off.", "This is the lowest state found from nine collinear starts. The list's distances and energies, per Mo, are from rougher runs with fewer k-points, on the structure relaxed from parallel spins. With the full k-points, and relaxed only where that promised a gain, the best other state of short period (spins opposed in 2/3 of the Mo1–Mo1 pairs at 5.95 Å and 1/3 of Mo1–Mo2 at 5.96 Å) lies 1.5 meV per Mo higher. An order that turns over less often, as with two layers up and two down, or unevenly, as with one spin in four, lies closer to parallel spins, at +0.9 meV per Mo with the full k-points, but isn't counted as the best other state. At least one more order whose period is longer than the shortest in its direction lies closer too, and isn't counted either. The list leaves out further states, from +1.5 up.", "The electrons with a U may settle in several states, and this is the lowest that a search found in this cell."]}}